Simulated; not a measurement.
{"formula": "Bi2O2S", "space_group": "I4/mmm", "property": "band gap under pressure", "method": {"name": "r²SCAN, from cells of slightly less and more volume with the shape and atoms relaxed, at 0 K", "program": "dft", "known_error": "In our tests of r²SCAN on nine mostly stiff crystals without moments, the gap's dE/d ln V was on average 1.0 eV from the measured one and its dE/dP 7 meV per GPa, though a soft crystal's error per GPa can be many times that."}, "notes": ["The slopes leave out spin–orbit coupling, which can change them.", "The remaining notes are on the crystal's structure and ground state.", "Without spin–orbit coupling, the gap in r²SCAN of a compound of Pb, Bi or Po can be far wider than the real one, as it is in PbTe and Bi₂Te₃.", "With spin–orbit coupling a gap in r²SCAN is usually too narrow, so it needn't be nearer the real one than the gap without."], "caution": "Some of these results are doubtful; see the notes after them.", "values": {"gap_slope_with_pressure_meV_per_GPa": null, "gap_slope_with_log_volume_eV": null, "least_direct_gap_slope_with_log_volume_eV": -0.19, "hydrostatic_bulk_modulus_GPa": 90.8}, "structure": {"cell": {"a": 3.839, "c": 12.029}, "sites": [["Bi", "4e", 0, 0, 0.356], ["O", "4d", 0, 0.5, 0.25], ["S", "2a", 0, 0, 0]], "relaxed_in": "r²SCAN", "starting_structure": "a calculated one from the Alexandria database"}, "ground_state": {"method": "r²SCAN", "program": "dft", "energy_above_hull_meV_per_atom": 0, "band_gap_eV": 1.21, "band_gap_with_spin_orbit_eV": 0.94, "magnetic_order": "none"}, "notes_on_the_results": {"notes": ["With 2% less and more volume (steps of 0.02 in ln V), and the shape and atoms relaxed, the pressure changes by +1.90 and −1.73 GPa, which is a bulk modulus of 90.8 GPa. Each 1% of volume changes a by 0.27% and c by 0.45%.", "The r²SCAN gap changes by −5 meV when squeezed and by −26 meV when stretched. Those make no single slope, as the top of the valence bands moves to another k-point when squeezed. The squeezed side alone gives a dE/d ln V of 0.24 eV and the stretched side −1.29, and neither counts as a result.", "The least direct gap changes by +3 meV when squeezed and by −5 meV when stretched, so its dE/d ln V is −0.19 eV and its dE/dP is 2.1 meV per GPa.", "In this method a strain lowers the structure's energy, so it is mechanically unstable, and these results are for it with its symmetry kept.", "A slope of under 1 eV in the volume is within the method's error, so even its sign is unsure."]}, "run_times": {"this_property": ["r²SCAN relaxation in a fixed cell, 5 runs (5 atoms, 400 k-points): from 4 s (1 step) to 11 s (3 steps) on 4 vCPUs (AMD EPYC), summing to 38 s.", "r²SCAN single point with band energies, 3 runs (5 atoms, 100 k-points, bands at 51 k-points): 4 to 5 s each on 4 vCPUs (AMD EPYC), summing to 14 s.", "Together these used 3.5 vCPU-minutes."]}}